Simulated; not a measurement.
{"formula": "Nb13In2", "space_group": "P-1", "property": "electric field gradients and quadrupole couplings", "method": {"name": "r²SCAN", "program": "dft", "known_error": "In our tests on 74 crystals, 83 quadrupole couplings of various elements lay typically 10% from the measured ones, and within 25% four times in five, though small ones can be far off."}, "notes": ["The gradients are for atoms at rest. Vzz is the tensor's principal value of largest size. A coupling is the size of eQVzz/h, for the isotope's tabulated quadrupole moment Q (Stone, IAEA, INDC(NDS)-0833, 2021). A site's number counts its element's sites in the structure's order.", "Spin–orbit coupling is left out, which can move the gradients at and beside In. In our tests it moved some heavy elements' by next to nothing, and Bi's in Bi₂Se₃ by over half."], "caution": "Some of these results are doubtful; see the notes after them.", "structure": {"cell": {"a": 7.171, "b": 7.238, "c": 7.27, "alpha": 118.53, "beta": 92.98, "gamma": 117.22}, "sites": [["Nb", "1a", 0, 0, 0], ["Nb", "2i", 0.0702, 0.1991, 0.4542], ["Nb", "2i", 0.1941, 0.5998, 0.4058], ["Nb", "2i", 0.2685, 0.8098, 0.8692], ["Nb", "2i", 0.3409, 0.009, 0.3372], ["Nb", "2i", 0.3987, 0.1778, 0.7807], ["Nb", "2i", 0.4706, 0.4045, 0.2648], ["In", "2i", 0.1405, 0.3973, 0.9274]], "relaxed_in": "r²SCAN", "starting_structure": "a guess, made by putting other elements into another crystal's structure, and relaxing or resizing it with learned potentials"}, "values": {"sites": {"Nb1": {"Vzz_1e21_V_per_m2": -2.28, "asymmetry": 0.78, "isotope": "93Nb", "quadrupole_coupling_size_MHz": 17.7, "highest_NQR_line_MHz": 2.79}, "Nb2": {"Vzz_1e21_V_per_m2": 3.86, "asymmetry": 0.32, "isotope": "93Nb", "quadrupole_coupling_size_MHz": 29.9, "highest_NQR_line_MHz": 4.94}, "Nb3": {"Vzz_1e21_V_per_m2": 6.0, "asymmetry": 0.31, "isotope": "93Nb", "quadrupole_coupling_size_MHz": 46.5, "highest_NQR_line_MHz": 7.68}, "Nb4": {"Vzz_1e21_V_per_m2": 5.23, "asymmetry": 0.64, "isotope": "93Nb", "quadrupole_coupling_size_MHz": 40.5, "highest_NQR_line_MHz": 6.51}, "Nb5": {"Vzz_1e21_V_per_m2": 6.22, "asymmetry": 0.28, "isotope": "93Nb", "quadrupole_coupling_size_MHz": 48.1, "highest_NQR_line_MHz": 7.97}, "Nb6": {"Vzz_1e21_V_per_m2": 0.87, "asymmetry": 0.85, "isotope": "93Nb", "quadrupole_coupling_size_MHz": 6.7, "highest_NQR_line_MHz": 1.05}, "Nb7": {"Vzz_1e21_V_per_m2": -4.01, "asymmetry": 0.15, "isotope": "93Nb", "quadrupole_coupling_size_MHz": 31.1, "highest_NQR_line_MHz": 5.17}, "In": {"Vzz_1e21_V_per_m2": 7.06, "asymmetry": 0.25, "Vzz_axis": "along its bonds to In and Nb", "isotope": "115In", "quadrupole_coupling_size_MHz": 132, "highest_NQR_line_MHz": 21.8}}}, "ground_state": {"method": "r²SCAN", "program": "dft", "energy_above_hull_meV_per_atom": 21, "magnetic_order": "none"}, "notes_on_the_results": {"notes": ["By Löwdin's projections, In's p orbital along the axis of Vzz holds 0.76 electrons, and the two across it 0.87 each on average. These counts move charge from anions to cations, so they compare only between sites with like neighbours, and to about 0.03 electron. In our tests an imbalance of under 0.2 electron followed the gradient poorly.", "At Nb1, Nb2, Nb3, Nb4, Nb5, Nb6 and Nb7, a coarser mesh of k-points may change the gradient by up to a quarter, or by 0.04 × 10²¹ V/m² where it is small.", "Where the asymmetry is near 1, Vzz's sign and axis say little."]}, "run_times": {"this_property": ["r²SCAN single point with electric field gradients, 2 runs (15 atoms): 26 s (7×7×7 k-mesh) and 48 s (9×9×9 k-mesh) on 16 vCPUs (AMD EPYC).", "r²SCAN single point (15 atoms, 7×7×7 k-mesh): 40 s on 16 vCPUs (AMD EPYC).", "Together these used 30 vCPU-minutes."]}}